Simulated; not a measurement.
{"property": "XPS core-level shifts at a defect", "host": "zinc-blende GaSb", "formula": "GaSb", "space_group": "F-43m", "defect": "Be on a site of Ga", "symbol": "Be_Ga(-1)", "charge": -1, "series": ["Core-level shifts of the host's atoms around a guest on a site of Ga in zinc-blende GaSb"], "method": "Every value is calculated by DFT, and not measured, in the plane-wave PAW program VASP 6.6.1. The cell has 216 sites, on a lattice from r²SCAN in our DFT code, with one mean-value k-point, a cutoff of 410 eV, a finer grid for the density than usual and the PAW files Be_GW, Ga_GW and Sb_d_GW. The Ga that gets a hole has Ga_d_GW instead, whose d shell is in the valence, both with the hole and without, but not in the relaxation or the table of atoms. The start is the lowest state of this charge in an earlier search of many sites, shapes and spins, in r²SCAN and HSE06. Its relaxation is in the meta-GGA r²SCAN, as a closed shell. That state's bonds, charges and core levels are used to choose at most three atoms, within 5.5 Å of the defect. On that structure, r²SCAN, the screened hybrid HSE06 and the GGA PBEsol give each one's binding energy as the difference of two total energies (ΔSCF), without and with a whole core hole. Its electron leaves the cell, the valence electrons relax, and the atoms and the other core electrons are held. The hole has no spin, and there is no spin–orbit coupling. Such an energy holds a constant of the PAW file, so only its shift is given, from a reference in the same supercell. Our own code aligns each cell with the perfect one by its far atoms' core levels, and takes out the potential of a charged defect's images, as Kumagai and Oba's point charges (Phys. Rev. B 89, 195205) in the crystal's calculated static permittivity. Bader charges are from critic2, with the smooth valence density summed in the whole density's basins, so they can differ from all-electron ones. The warm-ups start from neutral atoms' density, which in a charged cell draws a harmless warning from VASP's mixer (BRMIX).", "definitions": "A positive shift is to a higher binding energy. It's that between two peaks of one sample, with one Fermi level, in the limit of few defects. A defect that moves the Fermi level also moves all the peaks together, which isn't counted. A charged defect's own potential is counted, with no screening by free carriers or by a nearby defect of the other sign. The initial-state part is from the Kohn–Sham core level in the ground state, and the screening part is the rest, which is negative where the electrons screen the hole better than at the reference. The final state is the one that an SCF with a closed shell reached, and there are no satellites, widths or intensities. Few atoms lie beside a dilute defect, so a shift doesn't show that its peak could be seen. A small v is a vacancy.", "lab_check": "This method missed its lab check, whose mark was a mean miss of 25%. On 36 shifts of a host's atom with one or two known bonds changed, r²SCAN's mean miss was 0.63 eV, or 56% of the measured shifts' mean size (59% in HSE06 and 52% in PBEsol). Of the 34 that were measured at 0.3 eV or more, it gave 33 the right sign and 1 almost no shift, but it gave the smaller shift of Si–H in silicon the wrong sign. All are lines of O, C, Si, Ge or As, so no metal's line was checked, and none was measured at a lone defect in a bulk crystal. They are of the same bond at a surface, at an interface or in a film, where its strain, screening and charge differ. Our shift was too large in 13 of the 14 where our defect was charged (mostly O–H), and too small in 15 of the 22 where it was neutral. On 6 shifts between two forms of a guest, mostly in heavily doped or implanted samples, r²SCAN's mean miss was 2.55 eV (89%), with every sign right. Most of that miss is from two shifts in SiO₂ between forms of opposite charge, which it made about 2.5 times too large.", "known_error": "In our tests in r²SCAN, a cell about twice as large moved 35 shifts at 16 charged defects by a mean 0.02 eV (1.5% of their mean size) and at most 0.08, and 12 shifts at 6 neutral ones by a mean 0.04 eV (6%) and at most 0.15, at a deep defect in silicon. A cutoff of 600 eV with harder PAW files for the light elements moved 20 shifts by a mean 0.01 eV (0.7%). Like atoms' core levels in the perfect cells differ by up to 0.04 eV, and mostly by under 0.01, so a shift of under 0.1 eV means little. Searching 61 defects again, with three times the random moves, found a lower state at 7 of their 183 stable charges (4%).", "notes": ["Be's own line isn't given, as this defect is the reference for Be's other forms in this crystal.", "With one k-point, atoms that should be alike beside a deep defect in silicon can differ in their places and shifts, and the most shifted of them is the one given. This host's narrow gap probably gives it the same error."], "lines": [{"line": "Sb 3d", "atom": "Sb3", "which": "the Sb whose bonds the defect changes most, or one of several such, which is on or near a site of its own, 2.5 Å from the nearest part of the defect", "neighbours_in_r²SCAN": "1 Be at 2.48 Å and 3 Ga at 2.65 Å", "Bader_charge_in_r²SCAN_e": -0.6, "against": "the line of Sb in the perfect crystal", "shift_eV": {"r²SCAN": -0.36, "HSE06": -0.37, "PBEsol": -0.33}, "agreement_between_methods": "The three methods agree on the sign. They span 0.04 eV, or 11% of their mean size.", "parts_in_r²SCAN_eV": {"initial_state": -0.39, "screening": 0.03}, "alignment_and_images_included_in_r²SCAN_eV": -0.16, "reference_sites_in_r²SCAN": [{"neighbours": "4 Ga at 2.65 to 2.66 Å", "Bader_charge_e": -0.31}]}, {"line": "Ga 2p", "atom": "Ga16", "which": "of the Ga at and around the defect, the one with the largest initial-state shift, which is on or near a site of its own, 4.3 Å from the nearest part of the defect", "neighbours_in_r²SCAN": "4 Sb at 2.65 to 2.67 Å", "Bader_charge_in_r²SCAN_e": 0.31, "against": "the line of Ga in the perfect crystal", "shift_eV": {"r²SCAN": -0.22, "HSE06": -0.22, "PBEsol": -0.2}, "agreement_between_methods": "The three methods agree on the sign. They span 0.02 eV, or 9% of their mean size.", "parts_in_r²SCAN_eV": {"initial_state": -0.22, "screening": 0.0}, "alignment_and_images_included_in_r²SCAN_eV": -0.15, "reference_sites_in_r²SCAN": [{"neighbours": "4 Sb at 2.65 Å", "Bader_charge_e": 0.31}]}], "structure_in_r²SCAN": {"shape": "One Be lies on a 4-fold site of Ga, with 4 Sb at 2.48 to 2.49 Å.", "largest_force_eV_per_Å": 0.03, "triplet_above_the_closed_shell_at_this_structure_and_k_point_eV": 0.85, "nearest_and_most_shifted_atoms": {"columns": "atom, x, y and z (Å from the defect's middle), Bader charge (e), and initial-state shift (eV; Ga 2p and Sb 3d) from its own site in the perfect crystal, or for one of the defect's own atoms from its reference. The initial-state shifts of Ga are rough here, with the d shell frozen, which has moved them by up to 0.6 eV, or more than their size", "rows": ["Be1 0.000 0.000 0.000 +1.43 –", "Sb2 1.427 1.445 1.426 -0.60 -0.39", "Sb3 -1.444 -1.427 1.427 -0.60 -0.39", "Sb4 1.427 -1.427 -1.445 -0.60 -0.39", "Sb5 -1.436 1.436 -1.436 -0.59 -0.39", "Ga6 -0.038 -3.016 3.015 +0.31 -0.20", "Ga7 3.016 0.039 3.015 +0.31 -0.20", "Ga8 3.016 -3.015 -0.039 +0.31 -0.20", "Ga9 -3.028 -0.022 3.016 +0.31 -0.20", "Ga10 0.023 3.029 3.016 +0.31 -0.20", "Ga11 -3.028 -3.017 0.023 +0.31 -0.20", "Ga12 0.023 -3.016 -3.029 +0.31 -0.20", "Ga13 3.017 -0.023 -3.028 +0.31 -0.20", "Ga14 3.017 3.028 0.022 +0.31 -0.20", "Ga15 -3.025 0.035 -3.026 +0.31 -0.21", "Ga16 -3.025 3.026 -0.035 +0.31 -0.21", "Ga17 -0.034 3.026 -3.026 +0.31 -0.21"]}, "primitive_cell_Å": ["3.0663 -3.0663 0.0000", "-3.0662 0.0000 -3.0659", "3.0663 3.0663 0.0000"], "supercell_matrix": [[3, 6, 3], [3, 0, 3], [3, 0, -3]], "nearest_image_Å": 18.4}, "run_times": ["r²SCAN relaxation in VASP, with core levels and a triplet's single point (216 atoms): 4,569 s on 16 vCPUs (AMD EPYC).", "r²SCAN relaxation of the perfect cell in VASP, with core levels (216 atoms): 5,455 s on 16 vCPUs (Intel Xeon).", "r²SCAN single point in VASP, and its Bader charges in critic2, 2 runs (216 atoms): 3,990 to 4,642 s each on 16 vCPUs (AMD EPYC).", "r²SCAN single points without a core hole and with each, in VASP, from a semilocal warm-up, 4 runs (216 atoms): 3,869 to 9,654 s each on 16 vCPUs (AMD EPYC).", "HSE06 single point without a core hole, in VASP, from a semilocal warm-up, 4 runs (216 atoms): 12,891 to 17,369 s each on 16 vCPUs (AMD EPYC, Intel Xeon).", "HSE06 single point with a core hole, in VASP, from a semilocal warm-up, 4 runs (216 atoms): 15,067 to 19,507 s each on 16 vCPUs (Intel Xeon).", "PBEsol single points without a core hole and with each, in VASP, from a semilocal warm-up, 4 runs (216 atoms): 2,411 to 4,934 s each on 16 vCPUs (AMD EPYC, Intel Xeon).", "PBEsol single point without a core hole, in VASP, from a semilocal warm-up (216 atoms): 2,911 s on 16 vCPUs (AMD EPYC)."]}